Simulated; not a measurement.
{"formula": "Mg2ScCl6", "space_group": "P-1", "property": "relaxed structure and formation energy", "method": {"name": "r²SCAN+rVV10", "program": "dft", "known_error": "On layered crystals in our tests, it missed measured formation enthalpies by 0.08 eV per atom and volumes by 1.9% on average. Its competing phases and elements may have used any of our builds. Put on one zero, their energies agreed within 0.13 meV per atom in nine of ten, but about one magnetic run in fifty ended in another state."}, "notes": ["The hull is built from a list of measured and predicted phases of these elements, in the same method. Most of those were relaxed by a learned potential and then loosely by DFT, which in a few left the potential's cell as it was.", "In our tests the cohesive energies of 22 transition metals missed by 0.4 eV per atom on average, and a compound carries its elements' errors in proportion.", "A label such as Mg1 counts that element's sites, in the structure's order.", "Our list of phases has no other structure of this formula, so none was compared.", "Without a U, the gap in r²SCAN+rVV10 of a compound with moments on an open d shell can be several times too narrow.", "r²SCAN+rVV10 can choose the wrong magnetic order, or give one to a crystal that really has none."], "caution": "Some of these results are doubtful; see the notes after them.", "structure": {"cell": {"a": 7.046, "b": 7.14, "c": 8.611, "alpha": 89.58, "beta": 77.06, "gamma": 74.82}, "sites": [["Mg", "2i", 0.1567, 0.0875, 0.3391], ["Mg", "2i", 0.1653, 0.5825, 0.3299], ["Sc", "2i", 0.4987, 0.7874, 0.0002], ["Cl", "2i", 0.0987, 0.1004, 0.636], ["Cl", "2i", 0.1018, 0.5955, 0.6319], ["Cl", "2i", 0.1913, 0.0817, 0.0432], ["Cl", "2i", 0.24, 0.5658, 0.0328], ["Cl", "2i", 0.4219, 0.7721, 0.3092], ["Cl", "2i", 0.4238, 0.2632, 0.3089]], "relaxed_in": "r²SCAN+rVV10", "before_relaxation": {"source": "a calculated one from the Alexandria database", "space_group": "C2/m", "cell": {"a": 14.408, "b": 3.619, "c": 9.657, "beta": 110.64}, "sites": [["Mg", "4i", 0.3309, 0, 0.6646], ["Sc", "2a", 0, 0, 0], ["Cl", "4i", 0.0398, 0, 0.2865], ["Cl", "4i", 0.2978, 0, 0.3878], ["Cl", "4i", 0.3601, 0, 0.9386]]}}, "values": {"formation_energy_eV_per_atom": -2.224, "energy_above_hull_meV_per_atom": 25, "cohesive_energy_eV_per_atom": 3.97, "band_gap_eV": 0.92, "gap_is_direct": false, "least_direct_gap_eV": 1.0, "density_g_per_cm3": 2.5, "volume_Å3_per_atom": 22.6, "magnetic_order": "ferromagnetic", "kind_of_order_is_decided_in_this_method": false, "net_moment_μB_per_formula_unit": 1.0, "dimensions_of_bonding": 2, "is_polar": false, "nearest_neighbours_Å": {"Mg–Cl": 2.48, "Sc–Cl": 2.55}, "neighbours": {"Mg1 and Mg2": "6 Cl at 2.48 to 2.54 Å [MgCl₆ octahedron, angles 85 to 96°]", "Sc": "6 Cl (2 at 2.55, 2 at 2.60 and 2 at 2.68 Å) and 1 Sc at 3.04 Å [ScCl₆ octahedron, angles 80 to 107°]", "Cl1 and Cl2": "3 Mg at 2.48 to 2.54 Å", "Cl3 and Cl4": "1 Mg at 2.49 to 2.50 Å and 2 Sc at 2.55 to 2.68 Å", "Cl5 and Cl6": "2 Mg at 2.49 to 2.50 Å and 1 Sc at 2.60 Å"}, "shortest_distances_of_other_pairs_Å": {"Mg–Mg": 3.55, "Mg–Sc": 3.63}, "lowest_mixture_of_other_formulas": [{"formula": "MgCl2", "space_group": "R-3m", "share_of_atoms": 0.667, "formation_energy_eV_per_atom": -2.229, "structure_is_from": "the Materials Project"}, {"formula": "ScCl2", "space_group": "R3m", "share_of_atoms": 0.333, "formation_energy_eV_per_atom": -2.289, "structure_is_from": "Alexandria"}], "energy_above_that_mixture_meV_per_atom": 25}, "notes_on_the_results": {"notes": ["DFT reaches this structure both by itself and after a learned potential has taken the relaxation's first steps. No distortion of lower symmetry was looked for, except any that an order of spins or orbitals brings, so the crystal may be unstable against one.", "The crystal's relaxation began in space group C2/m with 9 atoms in the primitive cell, and didn't keep that symmetry.", "Through its 6 Cl, each Mg shares edges with 4 Mg and 2 Sc. Through its 6 Cl, Sc shares edges with 4 Mg and 2 Sc.", "The strongest bonds, judged by their lengths, form layers, and the shortest contact between those is Cl–Cl at 3.43 Å.", "The formation energy is relative to hcp Mg, hcp Sc (ferromagnetic in r²SCAN+rVV10, unlike the real metal; the moments lower that metal by about 40 meV per Sc atom) and Cl₂ molecules.", "The magnetic order is undecided, since the lowest states are too close to rank with confidence.", "The band gap is indirect, from the zone-boundary point k = (0, 0.5, 0) to the zone-boundary point k = (0.5, 0, 0). Both edges of the gap belong to the majority spin. The least direct gap within one spin lies at a point near k = (0.25, −0.08, 0). Here k is in the reciprocal axes of the conventional cell."]}, "run_times": {"relaxation_and_ground_state": ["The learned potential PET-MAD, first guess at the structure, which DFT may not use (9 atoms): 23 s on 4 vCPUs (AMD EPYC).", "r²SCAN+rVV10 single point, 6 runs (9 atoms): from 7 s (60 k-points, light settings) to 18 s (60 k-points, spin-polarised) on 4 vCPUs (Intel Xeon), summing to 89 s.", "r²SCAN+rVV10 single point, 22 runs (spin-polarised): from 5 s (9 atoms, 96 k-points, light settings) to 36 s (36 atoms, 36 k-points, light settings) on 16 vCPUs, summing to 5.4 min.", "r²SCAN+rVV10 relaxation, 10 runs (spin-polarised): from 6 s (9 atoms, 60 k-points, 2 steps) to 2.6 min (36 atoms, 60 k-points, 4 steps) on 16 vCPUs (Intel Xeon), summing to 6.5 min.", "r²SCAN+rVV10 single point with band energies, 2 runs (18 atoms, 120 k-points, spin-polarised): 49 s (bands at 60 k-points) and 88 s (bands at 197 k-points) on 16 vCPUs (Intel Xeon).", "Together these used 3.9 vCPU-hours."]}}